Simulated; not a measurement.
{"formula": "C9H7BrCuN3O2", "space_group": "P-1", "property": "dielectric response", "method": {"name": "r²SCAN perturbation theory for the field, and r²SCAN+rVV10 finite displacements for the vibrations, at 0 K", "program": "dft", "known_error": "In our tests against measurements, in r²SCAN, electronic permittivities under 5, in transition metals' compounds, were typically 10% off (4 crystals), and static ones under 20 were 4% off (85, mostly measured at room temperature), but no tested crystal was molecular or hydrogen-bonded."}, "notes": ["In our tests on crystals that have gaps under 1.5 eV and no Pb or Bi, the electronic permittivity was up to 40% off.", "Our six compounds of Cu had electronic permittivities 15 to 38% too high.", "Any group that turns in the real crystal, and would add to the static permittivity, is held here in one orientation.", "The indices and the reflectance, at normal incidence, hold well below the gap and above the vibrations, and the polarisability is by Clausius and Mossotti's relation. A single permittivity is a mean over directions, and the single index and the reflectance follow from the mean electronic permittivity. The principal indices are listed lowest first, and the birefringence is their spread.", "Tensors have x along a and y in the plane of a and b, and a Born tensor is that of the atom at its site's listed position, with a row for each direction of the field. An element's sites are numbered in the structure's order.", "The listed frequencies are harmonic, at Γ and transverse, with each degenerate set given once. Stability away from Γ wasn't calculated.", "The remaining notes are on the crystal's structure and ground state.", "r²SCAN binds monovalent Cu in halides too weakly against divalent Cu and the metal, by 0.3 to 0.5 eV for each Cu atom in our tests against measurement. So it makes the real CuCl, CuBr and CuI unstable, and halides with less Cu too stable.", "r²SCAN+rVV10 puts Cu's and Ag's filled d levels too high, so such a compound's gap is typically 0.6 to 1.1 eV too narrow, and can close."], "caution": "Some of these results are doubtful; see the notes after them.", "structure": {"cell": {"a": 3.817, "b": 6.545, "c": 18.877, "alpha": 93.52, "beta": 91.83, "gamma": 96.35}, "sites": [["Cu", "2i", 0.1232, 0.198, 0.0222], ["C", "2i", -0.0036, 0.9107, 0.8284], ["C", "2i", 0.1529, 0.6196, 0.8501], ["C", "2i", 0.2036, 0.8342, 0.4307], ["C", "2i", 0.474, 0.3469, 0.746], ["C", "2i", 0.3789, 0.5392, 0.7302], ["C", "2i", 0.442, 0.5116, 0.3894], ["C", "2i", 0.3482, 0.7053, 0.3745], ["C", "2i", 0.6106, 0.2255, 0.6935], ["C", "2i", 0.4215, 0.6113, 0.6627], ["O", "2i", 0.1733, 0.78, 0.492], ["O", "2i", 0.1117, 0.0097, 0.4103], ["N", "2i", -0.0023, 0.2254, 0.1198], ["N", "2i", 0.1303, 0.8487, 0.7688], ["N", "2i", 0.2309, 0.6619, 0.783], ["H", "2i", 0.1113, 0.9444, 0.1639], ["H", "2i", 0.2106, 0.4835, 0.8757], ["H", "2i", 0.0076, 0.0892, 0.4509], ["H", "2i", 0.4416, 0.2914, 0.7986], ["H", "2i", 0.4072, 0.4571, 0.442], ["H", "2i", 0.6843, 0.0757, 0.7049], ["H", "2i", 0.345, 0.7605, 0.6516], ["Br", "2i", 0.4027, 0.7583, 0.053]], "relaxed_in": "r²SCAN+rVV10", "starting_structure": "a measured one from the Crystallography Open Database"}, "values": {"static_permittivity": 4.89, "electronic_permittivity": 3.63, "ionic_permittivity": 1.26, "refractive_index": 1.9, "principal_refractive_indices": [1.656, 1.817, 2.201], "birefringence": 0.545, "reflectance_below_the_gap": 0.097, "electronic_polarisability_Å3_per_formula_unit": 26.1, "static_permittivity_tensor": [[4.29, -0.81, -0.81], [-0.81, 5.3, 0.96], [-0.81, 0.96, 5.07]], "electronic_permittivity_tensor": [[3.26, -0.56, -0.66], [-0.56, 3.46, 0.46], [-0.66, 0.46, 4.17]], "born_charges_e": [{"site": "Cu", "mean": 0.85, "tensor": [[1.26, -0.12, 0.12], [-0.01, 0.85, -0.12], [0.14, 0.01, 0.45]]}, {"site": "C1", "mean": 0.15, "tensor": [[0.01, -0.13, 0.3], [0.01, 0.5, -0.45], [0.22, -0.13, -0.05]]}, {"site": "C2", "mean": 0.55, "tensor": [[0.37, -0.02, -0.55], [-0.19, 0.14, 0.59], [-0.38, 0.06, 1.14]]}, {"site": "C3", "mean": 2.34, "tensor": [[1.22, -0.99, -0.97], [-1.01, 2.21, 0.59], [-0.96, 0.5, 3.59]]}, {"site": "C4", "mean": -0.35, "tensor": [[-0.36, 0.26, 0.07], [0.24, -0.49, -0.19], [0.13, -0.35, -0.2]]}, {"site": "C5", "mean": 0.84, "tensor": [[0.6, -0.46, -0.57], [-0.51, 0.7, 0.62], [-0.74, 0.68, 1.21]]}, {"site": "C6", "mean": 0.17, "tensor": [[0, -0.21, -0.08], [-0.09, 0.17, -0.04], [-0.36, 0.39, 0.33]]}, {"site": "C7", "mean": -0.65, "tensor": [[-0.39, 0.38, 0.5], [0.38, -0.53, -0.55], [0.59, -0.71, -1.02]]}, {"site": "C8", "mean": 0.13, "tensor": [[0.04, -0.07, -0.26], [-0.18, 0.11, 0.3], [-0.07, -0.03, 0.25]]}, {"site": "C9", "mean": -0.34, "tensor": [[-0.2, -0.03, 0.24], [0, -0.01, -0.2], [0.28, -0.07, -0.8]]}, {"site": "O1", "mean": -1.73, "tensor": [[-0.92, 0.29, 0.84], [0.43, -0.99, -0.47], [0.8, -0.15, -3.27]]}, {"site": "O2", "mean": -1.54, "tensor": [[-1.03, 0.93, 0.45], [0.84, -2.05, -0.4], [0.56, -0.61, -1.54]]}, {"site": "N1", "mean": -0.61, "tensor": [[-0.68, 0.49, -0.23], [0.21, -1.07, 0.15], [0.01, -0.49, -0.09]]}, {"site": "N2", "mean": -0.33, "tensor": [[-0.18, -0.23, 0.09], [-0.16, -0.15, 0.01], [-0.14, 0.57, -0.65]]}, {"site": "N3", "mean": -0.73, "tensor": [[-0.47, 0.33, 0.63], [0.5, -0.41, -0.66], [0.8, -0.54, -1.3]]}, {"site": "H1", "mean": 0.2, "tensor": [[0.23, -0.04, -0.07], [-0.01, 0.13, 0.05], [-0.06, 0.09, 0.24]]}, {"site": "H2", "mean": 0.29, "tensor": [[0.31, -0.07, 0.08], [-0.07, 0.32, -0.13], [0.09, -0.19, 0.25]]}, {"site": "H3", "mean": 1.17, "tensor": [[0.86, -0.5, -0.74], [-0.53, 0.92, 0.81], [-0.88, 0.9, 1.74]]}, {"site": "H4", "mean": 0.15, "tensor": [[0.15, 0.01, 0.08], [0.01, 0.17, -0.02], [0.07, 0.01, 0.13]]}, {"site": "H5", "mean": 0.16, "tensor": [[0.18, 0, 0.02], [-0.01, 0.16, 0.03], [0.05, -0.01, 0.16]]}, {"site": "H6", "mean": 0.16, "tensor": [[0.18, 0.02, 0.02], [0.03, 0.14, -0.02], [-0.01, -0.01, 0.15]]}, {"site": "H7", "mean": 0.18, "tensor": [[0.18, 0.04, 0], [0.05, 0.16, 0.01], [0.01, -0.01, 0.2]]}, {"site": "Br", "mean": -1.09, "tensor": [[-1.37, 0.12, 0.03], [0.05, -0.98, 0.12], [-0.16, 0.1, -0.93]]}], "infrared_active_frequencies_cm-1": [21, 48, 55, 56, 96, 105, 111, 112, 128, 144, 151, 211, 221, 241, 311, 323, 344, 416, 477, 513, 520, 577, 642, 647, 682, 707, 721, 782, 828, 833, 847, 874, 895, 988, 989, 998, 1007, 1022, 1037, 1066, 1131, 1152, 1170, 1196, 1236, 1256, 1301, 1329, 1338, 1374, 1390, 1434, 1463, 1472, 1532, 1548, 1613, 1632, 1713, 2858, 3164, 3199, 3207, 3221, 3225, 3249], "permittivity_that_each_adds": [0.03, 0.16, 0.0, 0.34, 0.03, 0.01, 0.01, 0.0, 0.13, 0.04, 0.04, 0.05, 0.01, 0.01, 0.04, 0.01, 0.0, 0.0, 0.01, 0.01, 0.0, 0.04, 0.0, 0.01, 0.01, 0.0, 0.0, 0.01, 0.0, 0.01, 0.0, 0.01, 0.0, 0.0, 0.01, 0.0, 0.0, 0.01, 0.0, 0.0, 0.0, 0.0, 0.0, 0.0, 0.01, 0.0, 0.02, 0.02, 0.03, 0.0, 0.01, 0.0, 0.0, 0.01, 0.0, 0.0, 0.0, 0.01, 0.03, 0.07, 0.0, 0.0, 0.0, 0.0, 0.0, 0.0], "other_optical_frequencies_cm-1": [31, 41, 59, 71, 74, 81, 87, 96, 110, 119, 126, 135, 149, 158, 212, 227, 249, 280, 346, 354, 417, 464, 515, 525, 544, 643, 647, 682, 703, 710, 783, 820, 828, 847, 877, 895, 987, 991, 995, 1003, 1006, 1033, 1067, 1132, 1156, 1170, 1196, 1236, 1256, 1302, 1316, 1336, 1374, 1391, 1435, 1465, 1506, 1530, 1549, 1615, 1635, 1646, 2730, 3164, 3199, 3207, 3221, 3224, 3249], "highest_polar_longitudinal_frequency_cm-1": 3249}, "ground_state": {"method": "r²SCAN+rVV10", "program": "dft", "energy_above_hull_meV_per_atom": 228, "magnetic_order": "none"}, "notes_on_the_results": {"notes": ["The least direct gap is only 1.18 eV in r²SCAN+rVV10, whose gaps are usually too narrow, so the electronic permittivity and the figures that grow with it may be too large. In our tests r²SCAN's ε∞ was 7% above measurement in GaAs, but 29% in Cu₂O, whose band edge has d states.", "Of the 1.26 that the ions add to the mean permittivity, 0.34 comes from the vibration at 56 cm⁻¹ (kinetic energy 69% Br, 11% Cu and 10% C), 0.16 from that at 48 cm⁻¹ (39% Cu, 26% C and 20% O) and 0.13 from that at 128 cm⁻¹ (27% Br, 26% C, 25% Cu and 11% O). The polar vibrations' mean frequency, weighted by what each adds and taken over inverse squares, is 79 cm⁻¹. That leaves out those under 48 cm⁻¹, which together add only 0.03.", "The lowest optical vibration's kinetic energy is 30% C, 24% O, 22% Cu and 19% Br, and the highest one's 91% H.", "The lowest vibration at Γ, at 21 cm⁻¹, is too near zero to tell whether the crystal would distort.", "A proton lies in a short hydrogen bond, which harmonic vibrations describe poorly.", "The structure's symmetry forbids piezoelectricity.", "The remaining notes are on the crystal's structure and ground state.", "The crystal's relaxation moved far from the starting structure.", "Its volume ends 10% smaller and its cell's b ends 13% shorter than in the measured structure from which it began. The calculation leaves out thermal and zero-point expansion."]}, "run_times": {"this_property": ["r²SCAN+rVV10 finite-difference Γ-point phonons with their ground state, 2 runs (46 atoms): 49 min (56 k-points) and 2.2 h (196 k-points) on 16 vCPUs (Intel Xeon).", "r²SCAN DFPT permittivity and Born charges with their ground state (46 atoms, 56 k-points, further k-points of its own for the field's response): 55 s on 16 vCPUs (AMD EPYC).", "Together these used 48 vCPU-hours."]}}